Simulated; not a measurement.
{"formula": "Ti2IrB2", "space_group": "P4/mbm", "property": "Bader charges", "method": {"name": "r²SCAN, with Bader's analysis of the density", "program": "our DFT code", "known_error": "In our tests on over 100 crystals, our DFT code's and VASP's mean charges of an element differed by 0.01 e in the median, and by about 0.3 e at most, in perchlorates, where our DFT code's match a calculation with all the electrons."}, "notes": ["A Bader charge is not an oxidation state: in a salt it's usually smaller, and in an alloy it also counts how the atoms share the space.", "Our own script averages the atoms' charges, and gives any maximum of the density on a bond between two like atoms of a non-metal or metalloid to those atoms.", "Electrons between the atoms, as in an electride, count as an atom's unless the density has a maximum there.", "The values leave out spin–orbit coupling."], "structure": {"cell": {"a": 5.721, "c": 3.382}, "sites": [["Ti", "4g", 0.1746, 0.6746, 0], ["Ir", "2b", 0, 0, 0.5], ["B", "4h", 0.3874, 0.8874, 0.5]], "relaxed_in": "r²SCAN", "starting_structure": "a calculated one from the Alexandria database"}, "values": {"mean_charges_e": {"Ti": 1.55, "Ir": -1.2, "B": -0.95}, "mean_basin_volumes_Å3": {"Ti": 8.5, "Ir": 18.5, "B": 9.9}}, "ground_state": {"method": "r²SCAN", "program": "our DFT code", "energy_above_hull_meV_per_atom": 28, "magnetic_order": "none"}, "run_times": {"this_property": ["Our DFT code, r²SCAN single point with Bader charges (10 atoms, 720 k-points): 21 s on 4 vCPUs (AMD EPYC)."]}}